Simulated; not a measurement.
{"material": "amorphous SiO₂/largely crystalline HfO₂ with an oxide layer of Nd", "family": "dipole layers between amorphous silica and largely crystalline hafnia", "design": {"dopant": "Nd", "codopant": null, "share": 50}, "added_cations_1e14_per_cm2": {"Nd": 7.26}, "method": "Learned potentials made this structure. NEP89 quenched the two films, and PET-MAD relaxed them, and then, with every mass set to 25 u, melted the middle of the stack at 5000 K, held it at 3200 K for 4.5 ps, cooled it to 1400 K in 9 ps and then to 100 K, and relaxed it. r²SCAN in our DFT code at 500 eV (PAW, Γ point, dipole correction) then relaxed it for up to 12 steps, towards 0.12 eV/Å. Atoms tagged 0 stayed where the potentials put them, and those tagged 2 moved as one body. The undoped stacks' and crystalline oxides' values were calculated beforehand in our DFT code, with the same PAW files. A threshold shift is the vacuum step of a blank, which is the same stack with a layer of HfO₂, less this stack's. The learned potential is poor for open 4f shells, so it melted La in place of Nd, and only the DFT relaxation tells the two apart. There Nd is trivalent, with its 4f electrons held in the core, so their levels are left out of the gap.", "check_against_measurements": "This method missed its check: for six elements, differences between mean shifts were 0.32 V off, where 0.25 was allowed and predicting no change gives 0.44. That supports a large change's direction, and not its size. The other quantities are unchecked. No measured shift was compared for Nd.", "limits": "There is no silicon channel, gate metal or fixed charge, and the layer was put at the interface by hand. The potentials have no explicit long-range electrostatics. PET-MAD's energies favour large dipoles more than r²SCAN's do, so it probably exaggerates differences between layers. The slab's free faces can set its gap. The melt's height is fixed by an assumed volume for each oxide, which the added thickness mostly repeats.", "note": "This is one small glass. Its step scatters from glass to glass by 0.6 to 1.2 V, depending on the layer, so only the mean of many is a prediction. A state's shares are as our DFT code divides it among the atoms, and another division would give other shares.", "caution": "Some of these results are doubtful; see the notes after them.", "zero_of_the_shifts": "The blank only adds HfO₂ to HfO₂, which should shift nothing, yet its vacuum step lies 0.26 ± 0.05 V from that of the stack with no layer, for an unknown cause. So the zero of these shifts is unsure by about that much, and those from the blank were mostly more negative than the measured ones.", "threshold_shift_of_all_cells_V": {"mean": -0.508, "standard_error": 0.069, "cells": 127, "mean_from_the_stack_with_no_layer": -0.242}, "r2SCAN": {"vacuum_step_hafnia_less_silica_eV": -0.846, "slab_gap_eV": 3.768, "highest_filled_state_shares": {"O": 0.96, "Si": 0.0, "Hf": 0.04, "Nd": 0.0}, "lowest_empty_state_shares": {"O": 0.48, "Si": 0.03, "Hf": 0.15, "Nd": 0.34}, "threshold_shift_V": -0.743, "largest_force_left_eV_per_angstrom": 0.068, "dopants": {"Nd": {"effective_coordination_number": 5.06, "oxygen_bond_angstrom": 2.387, "share_of_its_oxygens_on_Si": 0.52, "share_of_its_oxygens_on_Hf": 0.52}}, "Si_O_Si_bridges": 41, "oxygens_on_one_Si": 14, "O_O_bonds": 0}, "structure_from_the_learned_potentials": {"cell_angstrom": [10.5, 10.5, 30.0], "elements": "O Si O O Si O O O O O O O Si Si O O Si Si O O Si O O O O O O Si Si O Si Si O Si Si Si O Si O O O Si Si O O O O O Si Si O O Si Si O O O O O O Si O O O O Si O O O O Si O O O O Hf O O Hf O O O O O O O Hf O O O O O O Hf O O O O Hf O O O Hf Hf O O Hf Hf O O O O O O O O Hf O Hf O Hf Hf O Hf O Hf O Hf O Hf Hf O Hf O O Hf O Hf Hf O O Hf O Hf Nd O O O O O O O O O Nd Nd O Nd Nd Nd O O Nd Nd", "tags": "11101010001001110000010010011111101100010101111100010010000101001011001012222211221111222121212211221211112221111112122212222121211121212221121111111111111111111111", "positions_angstrom": [[2.665, 2.964, 10.373], [2.248, 7.937, 12.242], [0.681, 1.774, 11.814], [10.174, 3.996, 5.494], [7.377, 2.634, 13.483], [6.128, 1.006, 5.972], [6.844, 1.136, 13.932], [4.032, 7.667, 8.595], [0.287, 7.834, 7.81], [8.171, 8.088, 8.159], [7.725, 3.468, 14.827], [9.475, 1.37, 5.885], [5.433, 10.312, 6.866], [4.039, 3.394, 9.636], [9.792, 8.552, 10.147], [6.306, 8.583, 12.54], [9.619, 8.668, 8.559], [2.504, 10.096, 7.127], [2.319, 4.42, 5.872], [2.261, 8.677, 6.325], [0.765, 8.012, 6.265], [6.914, 7.148, 10.2], [1.303, 0.606, 6.754], [10.314, 9.224, 5.654], [8.558, 7.398, 12.257], [5.412, 8.695, 6.548], [7.575, 3.194, 5.796], [1.758, 5.269, 13.748], [0.342, 9.358, 16.377], [4.78, 4.507, 10.586], [6.94, 7.296, 11.813], [8.522, 2.97, 10.774], [9.8, 3.748, 10.091], [4.936, 7.294, 7.291], [6.068, 4.453, 11.571], [2.021, 2.656, 11.859], [6.409, 2.52, 8.098], [6.594, 1.3, 9.159], [6.242, 6.45, 7.738], [5.084, 1.96, 9.945], [8.523, 5.543, 8.718], [9.65, 8.524, 11.744], [10.264, 0.127, 6.538], [7.893, 1.536, 10.084], [1.788, 4.06, 12.67], [4.342, 7.988, 16.371], [6.313, 5.874, 12.326], [7.705, 7.426, 15.745], [9.132, 2.937, 6.202], [0.816, 5.0, 6.126], [6.099, 10.469, 8.349], [2.533, 7.867, 10.654], [6.217, 2.586, 6.473], [9.75, 4.507, 8.591], [2.909, 9.275, 12.89], [9.269, 3.171, 7.806], [0.504, 5.069, 7.724], [4.152, 6.164, 6.414], [0.719, 6.55, 5.562], [4.496, 9.598, 10.453], [3.755, 4.588, 6.645], [6.028, 3.28, 12.72], [2.544, 9.824, 8.72], [3.454, 4.271, 8.209], [0.629, 8.247, 12.372], [7.463, 6.754, 8.731], [7.327, 4.066, 10.633], [8.587, 2.632, 12.37], [3.888, 0.28, 6.725], [4.923, 3.544, 6.146], [3.426, 8.763, 9.62], [9.679, 10.195, 8.001], [1.391, 0.725, 20.573], [2.753, 2.438, 22.486], [0.027, 2.43, 22.681], [4.157, 7.679, 22.976], [2.785, 0.681, 24.437], [8.037, 0.682, 24.438], [10.446, 4.19, 18.987], [9.126, 7.626, 20.855], [0.021, 5.926, 22.685], [8.031, 4.181, 24.452], [9.169, 5.935, 18.783], [3.904, 4.218, 20.77], [3.632, 9.851, 18.655], [6.617, 5.482, 18.429], [9.404, 4.177, 22.977], [2.781, 4.178, 24.447], [0.346, 0.675, 24.496], [9.111, 4.19, 20.758], [2.744, 5.924, 22.489], [0.292, 5.728, 14.266], [7.994, 5.924, 22.491], [7.738, 5.853, 20.255], [8.004, 2.44, 22.491], [0.027, 9.425, 22.678], [3.928, 0.659, 20.869], [9.04, 9.415, 18.864], [1.494, 2.429, 24.069], [8.034, 7.677, 24.442], [3.801, 5.81, 18.62], [5.592, 7.684, 24.506], [3.773, 9.86, 16.676], [10.449, 0.674, 19.079], [1.193, 2.414, 18.67], [6.585, 4.152, 20.541], [4.157, 4.181, 22.976], [6.746, 2.432, 24.073], [5.273, 9.429, 22.685], [6.353, 2.408, 18.677], [9.159, 2.466, 18.829], [6.665, 0.51, 20.37], [10.043, 9.49, 14.96], [0.052, 7.849, 17.004], [9.158, 0.713, 20.811], [0.342, 7.678, 24.501], [5.102, 4.221, 18.983], [5.597, 0.681, 24.499], [9.409, 7.675, 22.974], [5.59, 4.181, 24.505], [7.869, 9.356, 20.44], [4.163, 0.682, 22.973], [2.782, 7.677, 24.444], [6.741, 5.93, 24.077], [5.278, 2.433, 22.684], [7.799, 2.458, 20.317], [5.27, 5.932, 22.69], [2.52, 9.366, 20.414], [2.751, 9.428, 22.488], [2.637, 6.033, 20.346], [10.426, 7.694, 19.202], [1.253, 6.14, 18.754], [1.493, 9.425, 24.069], [3.826, 7.726, 20.812], [8.003, 9.428, 22.489], [2.445, 2.476, 20.397], [0.339, 4.176, 24.503], [9.414, 0.677, 22.971], [6.744, 9.429, 24.071], [3.795, 2.38, 18.866], [0.131, 0.325, 17.044], [1.49, 5.925, 24.073], [6.77, 7.765, 19.882], [5.094, 0.786, 19.197], [9.16, 5.528, 15.778], [0.32, 4.393, 16.98], [9.235, 9.91, 12.431], [1.372, 4.231, 20.456], [1.322, 7.662, 20.719], [4.699, 3.789, 16.916], [3.026, 1.686, 12.732], [1.953, 9.218, 16.002], [2.589, 4.871, 15.106], [5.736, 10.456, 17.33], [4.769, 0.29, 12.231], [0.953, 0.154, 13.335], [1.09, 9.366, 18.943], [6.269, 7.546, 17.565], [2.484, 2.966, 16.652], [7.845, 9.254, 14.298], [2.517, 6.57, 13.054], [3.787, 1.182, 15.818], [6.096, 2.216, 16.268], [2.348, 6.634, 16.709]]}, "structure_after_r2SCAN": {"cell_angstrom": [10.5, 10.5, 30.0], "elements": "O Si O O Si O O O O O O O Si Si O O Si Si O O Si O O O O O O Si Si O Si Si O Si Si Si O Si O O O Si Si O O O O O Si Si O O Si Si O O O O O O Si O O O O Si O O O O Si O O O O Hf O O Hf O O O O O O O Hf O O O O O O Hf O O O O Hf O O O Hf Hf O O Hf Hf O O O O O O O O Hf O Hf O Hf Hf O Hf O Hf O Hf O Hf Hf O Hf O O Hf O Hf Hf O O Hf O Hf Nd O O O O O O O O O Nd Nd O Nd Nd Nd O O Nd Nd", "tags": "11101010001001110000010010011111101100010101111100010010000101001011001012222211221111222121212211221211112221111112122212222121211121212221121111111111111111111111", "positions_angstrom": [[2.658, 2.848, 10.236], [2.192, 7.902, 12.17], [0.593, 1.653, 11.535], [10.174, 3.996, 5.494], [7.426, 2.532, 13.364], [6.128, 1.006, 5.972], [6.86, 1.021, 13.757], [4.032, 7.667, 8.595], [0.287, 7.834, 7.81], [8.171, 8.088, 8.159], [7.786, 3.301, 14.744], [9.475, 1.37, 5.885], [5.433, 10.312, 6.866], [4.049, 3.348, 9.604], [9.792, 8.482, 10.13], [6.253, 8.52, 12.561], [9.619, 8.668, 8.559], [2.504, 10.096, 7.127], [2.319, 4.42, 5.872], [2.261, 8.677, 6.325], [0.765, 8.012, 6.265], [6.884, 7.142, 10.192], [1.303, 0.606, 6.754], [10.314, 9.224, 5.654], [8.512, 7.34, 12.24], [5.412, 8.695, 6.548], [7.575, 3.194, 5.796], [1.677, 5.155, 13.504], [0.462, 9.203, 16.039], [4.762, 4.448, 10.584], [6.89, 7.246, 11.809], [8.561, 2.944, 10.712], [9.833, 3.772, 10.08], [4.936, 7.294, 7.291], [6.077, 4.388, 11.532], [1.909, 2.56, 11.665], [6.409, 2.52, 8.098], [6.594, 1.3, 9.159], [6.242, 6.45, 7.738], [5.112, 1.929, 9.949], [8.523, 5.543, 8.718], [9.584, 8.469, 11.714], [10.264, 0.127, 6.538], [7.937, 1.524, 10.017], [1.61, 4.011, 12.37], [4.384, 7.822, 15.852], [6.294, 5.806, 12.298], [7.686, 7.305, 15.612], [9.132, 2.937, 6.202], [0.816, 5.0, 6.126], [6.099, 10.469, 8.349], [2.482, 7.853, 10.589], [6.217, 2.586, 6.473], [9.75, 4.507, 8.591], [2.84, 9.247, 12.816], [9.269, 3.171, 7.806], [0.504, 5.069, 7.724], [4.152, 6.164, 6.414], [0.719, 6.55, 5.562], [4.476, 9.589, 10.466], [3.755, 4.588, 6.645], [6.063, 3.199, 12.667], [2.544, 9.824, 8.72], [3.454, 4.271, 8.209], [0.579, 8.222, 12.327], [7.463, 6.754, 8.731], [7.34, 4.022, 10.59], [8.648, 2.592, 12.3], [3.888, 0.28, 6.725], [4.923, 3.544, 6.146], [3.422, 8.763, 9.614], [9.679, 10.195, 8.001], [1.644, 0.535, 20.144], [2.993, 2.26, 22.027], [0.267, 2.252, 22.222], [4.397, 7.501, 22.517], [3.025, 0.503, 23.978], [8.277, 0.503, 23.978], [10.704, 3.972, 18.579], [9.367, 7.434, 20.395], [0.261, 5.748, 22.226], [8.271, 4.002, 23.992], [9.45, 5.746, 18.314], [4.166, 4.03, 20.28], [3.922, 9.554, 18.234], [6.922, 5.224, 17.929], [9.644, 3.998, 22.517], [3.021, 4.0, 23.987], [0.586, 0.497, 24.036], [9.357, 4.024, 20.303], [2.984, 5.746, 22.03], [0.279, 5.665, 14.123], [8.234, 5.746, 22.032], [7.995, 5.658, 19.778], [8.244, 2.262, 22.031], [0.268, 9.246, 22.218], [4.181, 0.475, 20.407], [9.334, 9.263, 18.441], [1.735, 2.251, 23.609], [8.274, 7.499, 23.982], [4.183, 5.761, 18.183], [5.832, 7.506, 24.047], [3.87, 9.667, 16.237], [10.699, 0.498, 18.681], [1.449, 2.237, 18.258], [6.836, 3.971, 20.085], [4.397, 4.002, 22.516], [6.986, 2.254, 23.614], [5.514, 9.251, 22.225], [6.574, 2.214, 18.22], [9.412, 2.265, 18.43], [6.914, 0.3, 19.871], [10.008, 9.4, 14.745], [0.194, 7.665, 16.616], [9.391, 0.526, 20.379], [0.582, 7.5, 24.042], [5.34, 4.037, 18.519], [5.837, 0.502, 24.039], [9.649, 7.497, 22.514], [5.83, 4.002, 24.046], [8.12, 9.156, 19.975], [4.403, 0.504, 22.513], [3.022, 7.499, 23.984], [6.981, 5.751, 23.617], [5.518, 2.255, 22.224], [8.023, 2.261, 19.867], [5.51, 5.754, 22.231], [2.767, 9.175, 19.971], [2.991, 9.25, 22.029], [2.922, 5.868, 19.872], [10.687, 7.503, 18.778], [1.563, 5.983, 18.274], [1.734, 9.247, 23.609], [4.093, 7.554, 20.37], [8.243, 9.25, 22.03], [2.717, 2.281, 19.942], [0.58, 3.998, 24.043], [9.654, 0.498, 22.512], [6.984, 9.251, 23.611], [4.037, 2.129, 18.384], [0.42, 0.217, 16.655], [1.73, 5.746, 23.613], [7.018, 7.571, 19.401], [5.324, 0.557, 18.73], [9.187, 5.431, 15.713], [0.481, 4.152, 16.593], [9.146, 9.87, 12.332], [1.661, 4.065, 20.003], [1.581, 7.463, 20.282], [4.749, 3.68, 16.512], [2.861, 1.644, 12.648], [2.039, 9.008, 15.583], [2.61, 4.679, 14.764], [5.885, 10.261, 16.796], [4.645, 0.236, 12.283], [0.844, 0.079, 13.112], [1.358, 9.173, 18.491], [6.102, 7.228, 17.28], [2.623, 2.807, 16.23], [7.793, 9.158, 14.26], [2.469, 6.508, 12.932], [3.897, 0.988, 15.355], [6.099, 2.022, 15.914], [2.414, 6.524, 16.184]]}, "notes_on_the_results": {"known_limit": "Where our DFT code holds a lanthanide's 4f shell in the core, it uses pslibrary's PAW files with an added f projector. That projector was set by agreement with VASP, so a repeat in VASP isn't wholly independent. "}, "run_times": ["melt and quench of 2 cells with the learned potential PET-MAD, 64 runs (164 atoms): 2,869 to 5,592 s each on 4 vCPUs (AMD EPYC, Intel Xeon).", "r²SCAN relaxation in our DFT code, 127 runs (164 atoms): 146 to 1,504 s each on 16 vCPUs (AMD EPYC, Intel Xeon).", "HSE06 single point in our DFT code, 4 runs (164 atoms): 504 to 680 s each on 16 vCPUs (AMD EPYC, Intel Xeon)."]}